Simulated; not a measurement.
{"material": "amorphous Si₅₅B₄₅ oxynitride with 55% N", "nominal_atomic_percent": {"B": 18.81, "N": 32.01, "O": 26.19, "Si": 22.99}, "how_its_cells_were_made": "The learned potential PET-MAD-S 1.6 cooled 6 melts of about 102 atoms (starting temperature 3700 to 4000 K) at 100 to 110 K/ps, with its pressure corrected to DFT's, to 45% of their starting temperature, and then to 300 K in a few ps. VASP, in r²SCAN+rVV10 without spin, then relaxed each glass's atoms and volume at 0 K. Springs kept the hot anions from pairing. So fast a quench leaves more disorder than a real glass has, and the composition may really crystallise or unmix.", "caution": "Some of these results are doubtful; see the notes after them.", "cell": "Number 5 of 6. One cell's values scatter about the glass's.", "atoms_in_the_cell": {"B": 20, "N": 34, "O": 27, "Si": 24}, "structure": {"method": "A learned potential's quench, last relaxed in r²SCAN+rVV10 by our DFT code.", "cubic_cell_side_angstrom": 10.663, "positions_angstrom": {"B": [[2.75, 4.26, 4.23], [2.59, 10.04, 10.31], [6.23, 8.38, 4.81], [1.62, 6.3, 4.71], [2.56, 9.95, 3.39], [5.19, 2.03, 6.91], [3.9, 4.72, 10.62], [2.68, 2.69, 10.14], [4.83, 9.85, 9.38], [2.87, 7.89, 0.18], [6.42, 7.99, 9.51], [0.31, 0.36, 10.29], [0.05, 1.94, 3.36], [3.94, 3.71, 8.24], [8.53, 8.65, 4.03], [0.59, 6.73, 0.41], [3.01, 3.49, 1.85], [6.61, 5.52, 5.48], [2.79, 9.44, 8.38], [2.18, 6.68, 2.39]], "N": [[1.13, 6.27, 3.29], [8.36, 10.07, 3.91], [6.16, 10.14, 1.78], [3.52, 3.75, 9.63], [1.73, 9.45, 4.21], [4.74, 5.8, 10.28], [10.46, 10.27, 9.12], [10.41, 1.45, 4.67], [1.52, 0.04, 0.29], [5.97, 7.28, 8.36], [4.01, 10.49, 10.43], [4.47, 4.93, 7.61], [2.62, 2.46, 0.91], [2.03, 10.54, 7.66], [2.84, 3.42, 3.26], [6.92, 7.27, 0.09], [10.29, 9.73, 6.08], [9.99, 3.91, 5.67], [3.27, 10.58, 2.37], [4.24, 9.42, 8.14], [8.01, 1.18, 5.85], [8.6, 9.24, 0.2], [8.25, 1.35, 2.08], [9.97, 6.89, 1.18], [6.15, 9.4, 9.73], [9.84, 8.04, 3.93], [3.96, 2.42, 7.55], [5.33, 5.71, 4.94], [4.21, 8.15, 0.89], [1.91, 7.09, 0.98], [7.7, 5.4, 6.15], [2.6, 5.26, 5.2], [2.36, 8.74, 9.64], [9.32, 4.55, 8.43]], "O": [[7.79, 0.71, 10.24], [3.39, 6.72, 3.03], [1.24, 7.3, 5.53], [6.09, 8.8, 6.09], [7.76, 3.34, 4.14], [9.16, 5.46, 3.44], [8.36, 3.26, 0.0], [3.53, 4.62, 1.27], [10.29, 3.2, 3.02], [5.78, 2.76, 5.9], [5.85, 0.95, 7.44], [7.84, 2.34, 8.25], [0.61, 6.18, 9.81], [8.08, 10.26, 8.0], [5.81, 6.25, 2.26], [9.04, 7.22, 9.31], [1.68, 2.46, 6.46], [3.91, 7.29, 6.55], [1.94, 2.01, 9.19], [10.19, 6.35, 7.14], [0.84, 1.18, 2.57], [6.21, 1.18, 3.86], [10.33, 1.41, 7.29], [5.13, 8.24, 4.0], [6.71, 4.57, 9.04], [10.2, 1.38, 0.11], [7.41, 7.9, 4.29]], "Si": [[7.25, 0.36, 2.9], [6.96, 2.17, 4.92], [9.27, 3.96, 4.05], [0.1, 2.41, 6.04], [8.7, 1.79, 0.61], [2.45, 1.62, 7.67], [4.48, 9.83, 1.34], [5.55, 5.66, 8.77], [8.06, 3.68, 9.12], [8.64, 7.53, 0.2], [0.28, 10.54, 7.49], [10.14, 6.66, 2.95], [0.47, 8.66, 4.95], [7.48, 1.01, 7.43], [9.23, 5.04, 6.74], [4.91, 6.69, 3.52], [10.04, 6.08, 8.74], [7.07, 10.01, 0.38], [2.07, 1.0, 1.58], [8.84, 10.16, 9.43], [5.05, 8.24, 7.23], [9.28, 0.23, 5.12], [5.4, 6.86, 0.8], [4.02, 5.71, 6.15]]}}, "density": {"method": "The volume that VASP's r²SCAN+rVV10 gave after the learned potential's quench.", "known_error": "It was 4% from the measured density (root mean square) in 45 oxide glasses and dense films.", "g_per_cm3": 2.46}, "thermal_conductivity": {"method": "Calculated by the harmonic theory of Allen and Feldman, in r²SCAN+rVV10 without spin, by our plane-wave PAW DFT code. That relaxed the cell's atoms again at its volume, to 0.003 eV/Å, and found its force constants by perturbation theory, at 500 eV and Γ. They were interpolated to 4×4×4 wavevectors, with the long-ranged forces of the Born charges. A mode's diffusivity sums its couplings to the others by the heat flux, and we gave that sum's delta function a Gaussian's standard deviation of 1.9 meV, which is four spacings of the lower half of the modes. The modes have Bose–Einstein statistics, and the structure is frozen at every temperature. Anharmonicity, the long free paths of sound waves, any electrons' heat and a film's interfaces are left out.", "known_error": "It usually reads low, and it failed its check on films. For about 55 bulk oxide glasses at room temperature, it gave a median 0.8 of the measured value, and 0.65 to 1.1 for eight in ten. About a quarter of those were measured as diffusivities, which we multiplied by our own heat capacities. For 19 oxide and nitride films the median was 0.8 too, but that range was 0.5 to 1.6, and it predicted the changes between one laboratory's films no better than assuming none. In–Zn and In–Ga–Zn oxides read 0.45 to 0.75, and no oxide of Hf or Zr could be checked. Other temperatures are nearly unchecked, and the cold values can be much lower still, as Si₃N₄'s was at 100 K.", "at_300_k_w_per_m_k": 1.0, "along_x_y_and_z_at_300_k_w_per_m_k": [1.03, 0.863, 1.11], "by_temperature_w_per_m_k": {"100 K": 0.396, "150 K": 0.607, "200 K": 0.772, "250 K": 0.9, "300 K": 1.0, "400 K": 1.14, "500 K": 1.23, "600 K": 1.3}}, "dielectric_response": {"method": "Perturbation theory in r²SCAN+rVV10 by our DFT code, on a shifted 2×2×2 mesh, with the ions' part from the harmonic modes at Γ. One soft mode can dominate that part in a cell.", "known_error": "These weren't themselves checked against measurements. In 356 oxide cells both constants were a median 2% above those of a method in VASP, whose static constant erred by about 25% against measured oxides. That one was 1.6 to 1.8 times too high for five of nine films with much La or Zr, and only 0.4 to 0.6 of the four highest measured constants, those of Nb₂O₅, SrTa₂O₆, LaLuO₃ and a bismuth borate.", "electronic_dielectric_constant": 3.08, "static_dielectric_constant": 5.53, "mean_born_charges_e": {"B": 2.06, "N": -2.1, "O": -1.78, "Si": 3.27}}, "notes_on_the_results": {"caution": ["In this cell, as last relaxed in r²SCAN+rVV10 by our DFT code, boron has only two neighbours within 2 Å at 3 of 20 sites. The learned potential's fast quench often leaves such atoms, which a real glass needn't have. In r²SCAN+rVV10, cells with them typically have a harmonic mode at 1,800 to 2,100 cm⁻¹, which cells without them lack."]}, "run_times": ["r²SCAN+rVV10 relaxation, perturbation theory with a field and Allen–Feldman sums in our DFT code (105 atoms): 381 s on 16 vCPUs (AMD EPYC)."]}